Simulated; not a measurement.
{"formula": "NbRh2Pt6", "space_group": "P4_2/mnm", "property": "plasma frequency and Fermi velocity", "method": {"name": "r²SCAN", "program": "The DFT code and BoltzTraP2 26.3.1", "known_error": "In our tests on 28 metals, its plasma frequencies missed the measured ones by 13% in the median and were mostly too high, most of all in the magnets Fe and FeSn, at 1.7 and 2.6 times the measured."}, "notes": ["The sums over the Fermi surface are at 300 K, without spin–orbit coupling. The plasma frequency is Drude's, unscreened. All electrons are taken to have one mean free path λ, which isn't calculated. Correlations that make electrons heavier are left out."], "caution": "Some of these results are doubtful; see the notes after them.", "structure": {"cell": {"a": 8.336, "c": 3.904}, "sites": [["Nb", "2a", 0, 0, 0], ["Rh", "4f", 0.339, 0.339, 0], ["Pt", "4g", 0.3372, 0.6628, 0], ["Pt", "8i", -0.0002, 0.6711, 0]], "relaxed_in": "r²SCAN", "starting_structure": "a calculated one from the Alexandria database"}, "values": {"plasma_frequency_eV": 4.87, "rms_fermi_velocity_1e5_m_per_s": 3.79, "resistivity_times_mean_free_path_1e-16_ohm_m2": 9.08, "lowest_plasma_frequency_eV": 4.73, "highest_plasma_frequency_eV": 4.94, "resistivity_times_mean_free_path_along_best_axis_1e-16_ohm_m2": 8.65, "resistivity_times_mean_free_path_along_worst_axis_1e-16_ohm_m2": 10.1}, "ground_state": {"method": "r²SCAN", "program": "dft", "energy_above_hull_meV_per_atom": 0, "magnetic_order": "none"}, "notes_on_the_results": {"notes": ["The plasma frequency is 4.94 eV in the ab plane and 4.73 along c, with a root mean square of 4.87. On their own k-mesh, these sums have 0.95 states per eV and atom at the Fermi level.", "The resistivity times λ is 8.65 × 10⁻¹⁶ Ω m² in the ab plane and 10.1 along c, with a harmonic mean of 9.08.", "A check of the slopes at some points suggests that the interpolation makes the plasma frequency about 3% too low."]}, "run_times": {"this_property": ["r²SCAN single point with band energies, 34 runs (18 atoms, 160 k-points): from 7 s (bands at 42 k-points) to 91 s (bands at 608 k-points) on 16 vCPUs, summing to 24 min.", "BoltzTraP2, band interpolation and Boltzmann transport, 5 runs (18 atoms, 13 bands): from 5 s (42 irreducible k-points) to 18 s (1,290 irreducible k-points) on 4 vCPUs (AMD EPYC), summing to 45 s.", "BoltzTraP2, band interpolation and Boltzmann transport, 2 runs (18 atoms, 13 bands): 55 s (3,390 irreducible k-points) and 6.7 min (9,112 irreducible k-points) on 32 vCPUs (AMD EPYC).", "Together these used 10 vCPU-hours."]}}